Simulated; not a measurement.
{"formula": "Ca2CoO4", "space_group": "Immm", "property": "electric field gradients and quadrupole couplings", "method": {"name": "r²SCAN+U (U = 2.3 eV on Co)", "program": "dft", "known_error": "In our tests on 74 crystals, none a known magnet or with a U, 83 quadrupole couplings lay typically 10% from the measured ones, but small ones can be far off, and in four salts with nearly degenerate d orbitals Fe's Mössbauer splittings were mostly 1.6 to 3 times too large."}, "notes": ["The gradients are for atoms at rest. Vzz is the tensor's principal value of largest size. A coupling is the size of eQVzz/h, for the isotope's tabulated quadrupole moment Q (Stone, IAEA, INDC(NDS)-0833, 2021). A site's number counts its element's sites in the structure's order.", "The gradients are those of the magnetic state, whose order, uneven filling of the orbitals or slight distortion can give a site a gradient or an asymmetry that the structure's symmetry forbids. Where it makes a site's atoms differ, the largest is given. An NQR line leaves out the hyperfine field of that order, which would split it.", "The remaining notes are on the crystal's structure and ground state.", "r²SCAN+U can choose the wrong magnetic order, or give one to a crystal that really has none.", "With a U, an order of the d orbitals can distort a crystal far more than it really does."], "caution": "Some of these results are doubtful; see the notes after them.", "values": {"sites": {"Ca": {"Vzz_1e21_V_per_m2": -1.99, "asymmetry": 0.15, "isotope": "43Ca", "quadrupole_coupling_size_MHz": 1.96, "highest_NQR_line_MHz": 0.42}, "Co": {"Vzz_1e21_V_per_m2": -11.8, "asymmetry": 0.63, "Vzz_axis": "at 83° to its shortest bond (to O)", "isotope": "59Co", "quadrupole_coupling_size_MHz": 120, "highest_NQR_line_MHz": 24.5}, "O1": {"Vzz_1e21_V_per_m2": 14.8, "asymmetry": 0.31, "isotope": "17O", "quadrupole_coupling_size_MHz": 9.15, "highest_NQR_line_MHz": 2.69}, "O2": {"Vzz_1e21_V_per_m2": 15.7, "asymmetry": 0.06, "isotope": "17O", "quadrupole_coupling_size_MHz": 9.74, "highest_NQR_line_MHz": 2.92}, "O3": {"Vzz_1e21_V_per_m2": 9.11, "asymmetry": 0.12, "isotope": "17O", "quadrupole_coupling_size_MHz": 5.64, "highest_NQR_line_MHz": 1.69}}}, "structure": {"cell": {"a": 3.671, "b": 3.715, "c": 11.67}, "sites": [["Ca", "4i", 0, 0, 0.3574], ["Co", "2a", 0, 0, 0], ["O", "2b", 0, 0.5, 0.5], ["O", "2d", 0.5, 0, 0.5], ["O", "4i", 0, 0, 0.1622]], "relaxed_in": "r²SCAN+U (U = 2.3 eV on Co)", "starting_structure": "a calculated one from the Alexandria database"}, "ground_state": {"method": "r²SCAN+U", "program": "dft", "energy_above_hull_meV_per_atom": 76, "magnetic_order": "antiferromagnetic", "kind_of_order_is_decided_in_this_method": false}, "notes_on_the_results": {"notes": ["At Co, a coarser mesh of k-points changes the gradient by 18%.", "By Löwdin's projections, Co's d orbitals hold 7.05 electrons, and dxy + dx²−y² − (dxz + dyz)/2 − dz² is −0.42, with z along the axis of Vzz. These counts move charge from anions to cations, so they compare only between sites with like neighbours, and to about 0.03 electron. A positive imbalance makes Vzz more positive, but uneven p orbitals, which aren't counted, often outweigh it.", "At Ca, O1, O2 and O3, a coarser mesh of k-points may change the gradient by up to a quarter, or by 0.04 × 10²¹ V/m² where it is small.", "The remaining notes are on the crystal's structure and ground state.", "The crystal's structure is within 0.1 Å of space group I4/mmm.", "The crystal's relaxation began in space group I4/mmm with 7 atoms in the primitive cell, and didn't keep that symmetry.", "Another structure of this formula, one built by analogy with a form of Ca₂MnO₄, in space group I4_1/acd, lies 26 meV per atom below the crystal.", "The magnetic order is undecided, since the lowest states are too close to rank with confidence.", "The electrons with a U may settle in several states, and this is the lowest that a search found in this cell.", "The crystal comes out as a metal with its U, which suits insulators: a U favours moments, and an order of charges or orbitals that would open a gap can be missed."]}, "run_times": {"this_property": ["r²SCAN+U single point with electric field gradients, with its SCF unconverged, 2 runs (14 atoms, 1,224 k-points, spin-polarised): 6.9 to 14 min each on 16 vCPUs (AMD EPYC).", "r²SCAN+U single point with electric field gradients (14 atoms, 1,224 k-points, spin-polarised): 13 min on 32 vCPUs (AMD EPYC).", "r²SCAN+U single point with electric field gradients (14 atoms, 546 k-points, spin-polarised): 54 s on 16 vCPUs (AMD EPYC).", "r²SCAN+U single point (14 atoms, 546 k-points, spin-polarised): 79 s on 16 vCPUs (AMD EPYC).", "Together these used 13 vCPU-hours."]}}